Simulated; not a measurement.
{"formula": "Rb2Li3I5", "space_group": "C2/m", "property": "electric field gradients and quadrupole couplings", "method": {"name": "r²SCAN+rVV10", "program": "dft", "known_error": "In our tests on 74 crystals, 83 quadrupole couplings of various elements lay typically 10% from the measured ones, and within 25% four times in five, though small ones can be far off."}, "notes": ["The gradients are for atoms at rest. Vzz is the tensor's principal value of largest size. A coupling is the size of eQVzz/h, for the isotope's tabulated quadrupole moment Q (Stone, IAEA, INDC(NDS)-0833, 2021). A site's number counts its element's sites in the structure's order.", "Spin–orbit coupling is left out, which can move the gradients at and beside I. In our tests it moved some heavy elements' by next to nothing, and Bi's in Bi₂Se₃ by over half.", "The remaining notes are on the crystal's structure and ground state.", "The gap of a halide in r²SCAN+rVV10 is typically 25 to 35% too narrow, by our tests.", "With spin–orbit coupling a gap in r²SCAN+rVV10 is usually too narrow, so it needn't be nearer the real one than the gap without."], "caution": "Some of these results are doubtful; see the notes after them.", "structure": {"cell": {"a": 15.83, "b": 4.607, "c": 10.85, "beta": 116.51}, "sites": [["Rb", "4i", 0.1796, 0, 0.7323], ["Li", "2a", 0, 0, 0], ["Li", "4i", 0.442, 0, 0.7022], ["I", "2d", 0, 0.5, 0.5], ["I", "4i", 0.1525, 0, 0.3063], ["I", "4i", 0.3933, 0, 0.0611]], "relaxed_in": "r²SCAN+rVV10", "starting_structure": "a calculated one from the Alexandria database"}, "values": {"sites": {"Rb": {"Vzz_1e21_V_per_m2": -1.04, "asymmetry": 0.13, "isotope": "87Rb", "quadrupole_coupling_size_MHz": 3.36, "highest_NQR_line_MHz": 1.68}, "Li1": {"Vzz_1e21_V_per_m2": 0.012, "asymmetry": 0.67, "isotope": "7Li", "quadrupole_coupling_size_MHz": 0.012, "highest_NQR_line_MHz": 0.006}, "Li2": {"Vzz_1e21_V_per_m2": 0.024, "asymmetry": 0.5, "isotope": "7Li", "quadrupole_coupling_size_MHz": 0.023, "highest_NQR_line_MHz": 0.012}, "I1": {"Vzz_1e21_V_per_m2": 9.95, "asymmetry": 0.49, "Vzz_axis": "towards a neighbouring Li", "isotope": "127I", "quadrupole_coupling_size_MHz": 166, "highest_NQR_line_MHz": 47.6}, "I2": {"Vzz_1e21_V_per_m2": -6.16, "asymmetry": 0.93, "Vzz_axis": "along c", "isotope": "127I", "quadrupole_coupling_size_MHz": 103, "highest_NQR_line_MHz": 27.5}, "I3": {"Vzz_1e21_V_per_m2": -3.33, "asymmetry": 0.19, "Vzz_axis": "at 71° to its shortest bond (to Li)", "isotope": "127I", "quadrupole_coupling_size_MHz": 55.5, "highest_NQR_line_MHz": 16.5}}}, "ground_state": {"method": "r²SCAN+rVV10", "program": "dft", "energy_above_hull_meV_per_atom": 1, "magnetic_order": "none"}, "notes_on_the_results": {"notes": ["By Löwdin's projections, I1's p orbital along the axis of Vzz holds 1.87 electrons, and the two across it 1.93 each on average; I2's p orbital along the axis of Vzz holds 1.92 electrons, and the two across it 1.89 each on average; I3's p orbital along the axis of Vzz holds 1.91 electrons, and the two across it 1.90 each on average. These counts move charge from anions to cations, so they compare only between sites with like neighbours, and to about 0.03 electron. In our tests an imbalance of under 0.2 electron followed the gradient poorly.", "Where the asymmetry is near 1, Vzz's sign and axis say little."]}, "run_times": {"this_property": ["r²SCAN+rVV10 single point with electric field gradients (10 atoms, 108 k-points): 10 s on 16 vCPUs (Intel Xeon).", "r²SCAN+rVV10 single point (10 atoms, 108 k-points): 13 s on 16 vCPUs (Intel Xeon).", "Together these used 6.1 vCPU-minutes."]}}